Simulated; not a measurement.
{"formula": "PtSnS4", "space_group": "P2/m", "property": "orbital make-up of the electronic states", "method": {"name": "r²SCAN+rVV10, with Löwdin's projections of the states", "program": "our DFT code", "known_error": "In our tests on 61 crystals, our DFT code and VASP agreed within 0.05 eV on a centre and 1 point on a share nine times in ten, but another choice of orbitals often changes a share by 10 to 60% of itself, and typically moves a centre by 0.1 eV, or by 0.3 for an early metal's d and 0.7 for a metal's p."}, "notes": ["Our DFT code projects the states on free atoms' orbitals, made orthogonal by Löwdin's method, and our own script averages over energy, so counts and shares are approximate.", "A shell's centre is the mean energy of the middle 80% of its filled states, over all its element's atoms, and its marks are the means around their 10% and 90% points. Its count includes its share of the bonds, so a formally empty shell has one too.", "Energies are from the valence-band top, and states are counted down to −12 eV, or −17 for Sn 5s, Sn 5p and S 3p. A shell may have gaps between its marks, so its centre is a mean and needn't be a level. Weight in a distant band can pull a mark far out, and the centre too.", "The shares of the highest filled and the lowest empty state are means over any states that are degenerate with them. Those within 0.3 eV can differ, since a flatter band nearby can outweigh that state.", "The rest of the states lies in shells that aren't named, such as most elements' outer s, or in no orbital, as between the atoms. Most metals' empty p shells aren't projected on, so their neighbours' counts and shares take in part of that weight.", "These states are calculated without spin–orbit coupling, which would split Pt 5d and Sn 5p.", "The remaining notes are on the crystal's structure and ground state.", "The gap in r²SCAN+rVV10 is typically 20 to 30% too narrow, by our tests."], "caution": "The crystal's structure or ground state is in some doubt; see the notes after the results.", "values": {"filled_shells": {"Pt 5d": {"electrons_per_atom": 8.2, "centre_eV": -4.05, "lower_mark_eV": -5.9, "upper_mark_eV": -1.6}, "Sn 5s": {"electrons_per_atom": 1.2, "centre_eV": -7.83, "lower_mark_eV": -14.0, "upper_mark_eV": -3.8}, "Sn 5p": {"electrons_per_atom": 2.0, "centre_eV": null, "lower_mark_eV": null, "upper_mark_eV": -1.7}, "S 3p": {"electrons_per_atom": 4.5, "centre_eV": -2.88, "lower_mark_eV": -6.0, "upper_mark_eV": -0.7}}, "shares_within_0.3_eV_of_the_valence_band_top_percent": {"S 3p": 92, "Pt 5d": 5, "the rest": 2}, "shares_within_0.3_eV_of_the_conduction_band_bottom_percent": {"S 3p": 54, "Pt 5d": 30, "Sn 5p": 3, "Sn 5s": 3, "the rest": 9}, "shares_of_the_highest_filled_state_percent": {"S 3p": 98, "the rest": 1}, "shares_of_the_lowest_empty_state_percent": {"S 3p": 51, "Pt 5d": 33, "Sn 5p": 4, "Sn 5s": 1, "the rest": 11}}, "structure": {"cell": {"a": 6.223, "b": 3.61, "c": 5.586, "beta": 90.84}, "sites": [["Pt", "1a", 0, 0, 0], ["Sn", "1e", 0.5, 0.5, 0], ["S", "2m", 0.3162, 0, 0.2512], ["S", "2n", 0.1447, 0.5, 0.7693]], "relaxed_in": "r²SCAN+rVV10", "starting_structure": "a calculated one from the Open Quantum Materials Database"}, "ground_state": {"method": "r²SCAN+rVV10", "program": "our DFT code", "energy_above_hull_meV_per_atom": 7, "magnetic_order": "none"}, "notes_on_the_results": {"notes": ["Part of Sn 5p lies far down, among the s bands, which pull its lower mark down to −13.4 eV, and can pull its centre too, which comes out at −6.39 eV, so neither is given as a value.", "The remaining notes are on the crystal's structure and ground state.", "The crystal's relaxation moved far from the starting structure."]}, "run_times": {"this_property": ["Our DFT code, r²SCAN+rVV10 single point with density of states (6 atoms, 140 k-points, 1,350-point k-mesh for the density of states): 11 s on 16 vCPUs (AMD EPYC)."]}}